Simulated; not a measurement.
{"formula": "Sc4ON", "space_group": "Imma", "property": "Bader charges", "method": {"name": "r²SCAN, with Bader's analysis of the density", "program": "our DFT code", "known_error": "In our tests on over 100 crystals, our DFT code's and VASP's mean charges of an element differed by 0.01 e in the median, and by about 0.3 e at most, in perchlorates, where our DFT code's match a calculation with all the electrons."}, "notes": ["A Bader charge is not an oxidation state: in a salt it's usually smaller, and in an alloy it also counts how the atoms share the space.", "Our own script averages the atoms' charges, and gives any maximum of the density on a bond between two like atoms of a non-metal or metalloid to those atoms.", "Electrons between the atoms, as in an electride, count as an atom's unless the density has a maximum there."], "caution": "Some of these results are doubtful; see the notes after them.", "structure": {"cell": {"a": 6.431, "b": 6.435, "c": 9.076}, "sites": [["Sc", "8h", 0, 0.0129, 0.2467], ["Sc", "8i", 0.2412, 0.25, 0.007], ["O", "4a", 0, 0, 0], ["N", "4c", 0.25, 0.25, 0.25]], "relaxed_in": "r²SCAN", "starting_structure": "a calculated one from the Alexandria database"}, "values": {"mean_charges_e": {"Sc": null, "O": -1.61, "N": -2.15}, "mean_basin_volumes_Å3": {"Sc": 13.9, "O": 12.8, "N": 15.3}, "electrons_outside_the_atoms_per_formula_unit": null}, "ground_state": {"method": "r²SCAN", "program": "our DFT code", "energy_above_hull_meV_per_atom": 85, "magnetic_order": "ferromagnetic", "kind_of_order_is_decided_in_this_method": false}, "notes_on_the_results": {"notes": ["The density has maxima away from the nuclei, whose 1.18 electrons per formula unit belong to no atom.", "Some are so faint that a small change of the density could remove them. Sc has +1.23 e with them and about +1.09 without, so its charge is not settled.", "The basins leave out 11% of the cell, where the density is under 0.001 electrons per bohr³ or belongs to no atom.", "The remaining notes are on the crystal's structure and ground state.", "The magnetic order is undecided, since a rougher run with opposed spins, which are slight within the atomic spheres, ended near or below parallel spins and wasn't followed up. DFT often gives a metal weak moments that the real one lacks, so this one's may not be real."]}, "run_times": {"this_property": ["Our DFT code, r²SCAN single point with Bader charges (12 atoms, 8×8×8 k-mesh, spin-polarised): 40 s on 16 vCPUs (Intel Xeon)."]}}